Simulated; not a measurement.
{"formula": "Mg2SbH", "space_group": "P2_1/m", "property": "Bader charges", "method": {"name": "r²SCAN, with Bader's analysis of the density", "program": "our DFT code", "known_error": "In our tests on over 100 crystals, our DFT code's and VASP's mean charges of an element differed by 0.01 e in the median, and by about 0.3 e at most, in perchlorates, where our DFT code's match a calculation with all the electrons."}, "notes": ["A Bader charge is not an oxidation state: in a salt it's usually smaller, and in an alloy it also counts how the atoms share the space.", "Our own script averages the atoms' charges, and gives any maximum of the density on a bond between two like atoms of a non-metal or metalloid to those atoms.", "The values leave out spin–orbit coupling.", "The remaining notes are on the crystal's structure and ground state.", "The gap in r²SCAN is typically 20 to 30% too narrow, by our tests."], "structure": {"cell": {"a": 5.836, "b": 4.498, "c": 7.267, "beta": 109.02}, "sites": [["Mg", "2e", 0.1437, 0.25, 0.1723], ["Mg", "2e", 0.7441, 0.25, 0.422], ["Sb", "2e", 0.1418, 0.25, 0.7831], ["H", "2e", 0.4202, 0.25, 0.3821]], "relaxed_in": "r²SCAN", "starting_structure": "a calculated one from the Alexandria database"}, "values": {"mean_charges_e": {"Mg": 1.6, "Sb": -2.33, "H": -0.87}, "mean_basin_volumes_Å3": {"Mg": 7.5, "Sb": 59.5, "H": 15.7}}, "ground_state": {"method": "r²SCAN", "program": "our DFT code", "energy_above_hull_meV_per_atom": 58, "magnetic_order": "none"}, "notes_on_the_results": {"notes": ["The remaining notes are on the crystal's structure and ground state.", "The crystal's relaxation began in space group P2_1 with 8 atoms in the primitive cell, and ended within 0.03 Å of the higher symmetry of space group P2_1/m."]}, "run_times": {"this_property": ["Our DFT code, r²SCAN single point with Bader charges (8 atoms, 210 k-points): 24 s on 4 vCPUs (Intel Xeon)."]}}